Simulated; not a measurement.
{"formula": "Ti2FeIr2AuAl2", "space_group": "P-4m2", "property": "altermagnetism and spin splitting", "method": {"name": "r²SCAN", "program": "dft", "known_error": "Its classing of a given order agreed with a second analysis for all 137 antiferromagnets in our tests, so it is as sure as the calculated order and structure."}, "notes": ["In the calculated order, spins are opposed in all of the Fe–Fe pairs at 4.27 Å and in none at 6.04 Å. The real crystal's pattern can be another.", "The values leave out spin–orbit coupling.", "The remaining notes are on the crystal's structure and ground state.", "r²SCAN puts the magnetic metals Cr, Fe and Co too low in energy beside many of their compounds, so one that has been made can seem unstable, most of all where that element is among its competing phases.", "r²SCAN can give a metal moments that are too large, or that the real one lacks, and can choose the wrong order."], "structure": {"cell": {"a": 4.272, "c": 6.323}, "sites": [["Ti", "2g", 0, 0.5, 0.2325], ["Fe", "1a", 0, 0, 0], ["Ir", "1b", 0.5, 0.5, 0], ["Ir", "1d", 0, 0, 0.5], ["Au", "1c", 0.5, 0.5, 0.5], ["Al", "2g", 0, 0.5, 0.76]], "relaxed_in": "r²SCAN", "starting_structure": "a calculated one from the Open Quantum Materials Database"}, "values": {"is_altermagnet": false, "largest_spin_moment_within_a_sphere_μB": 2.06}, "ground_state": {"method": "r²SCAN", "program": "dft", "energy_above_hull_meV_per_atom": 75, "magnetic_order": "antiferromagnetic"}, "notes_on_the_results": {"notes": ["It isn't an altermagnet, since a translation takes one spin's atoms to the other's, which makes the two spins' bands the same at every k-point. None of the orders that were searched is one."]}}